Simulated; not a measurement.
{"formula": "Y4C7", "space_group": "P2_1/c", "property": "phonon spectrum", "method": {"name": "harmonic phonons by finite displacements in r²SCAN", "program": "The DFT code for the forces and phonopy 4.13 for the interpolation, with our own scripts for the force constants and sums", "known_error": "In our tests of r²SCAN on insulators without moments, the highest optical frequency at Γ, without any longitudinal shift, was typically 1.3% from the measured one (91 crystals) and the entropy at 298 K 1.2% (62), with nine in ten within about 6 and 4%, but one soft polar mode was 30% too low."}, "notes": ["The force constants are from frozen waves at 8 distinct wavevectors, on a superlattice that is at least 7 Å across.", "The LO–TO splitting is from Born charges and ε∞ found by perturbation theory with r²SCAN.", "On a superlattice under 10 Å across the displacements may be off by 5% or more, since it has few of the long waves on which they rest.", "The sums over the modes are given whether or not the crystal survives to each temperature, and leave out anharmonicity and thermal expansion.", "An instability between the calculated wavevectors could be missed, as could a weak one to a uniform strain.", "The Debye temperature is that of a Debye spectrum with the same mean frequency, and can lie far from the usual one, which rests on the sound waves.", "The dispersion's lines are in the reciprocal axes of the conventional cell, and run from Γ up to the wave that doubles the primitive cell. A point with * is interpolated, which is least sure for the lowest branches, and can make a real mode imaginary. At ζ = 0 the longitudinal modes have their shift for that direction. On a superlattice under 10 Å across, a low mode with * can be off by half or more, as one was in our test of HfVGe. Only the lowest and the highest modes are listed, and … stands for the rest.", "Wavevectors q are in the reciprocal axes of the conventional cell.", "The remaining notes are on the crystal's structure and ground state.", "In an intermetallic compound, boride, carbide or silicide of a transition metal, the gap in r²SCAN can be too wide as well as too narrow."], "values": {"has_imaginary_modes": false, "highest_frequency_cm-1": 1799, "optical_frequencies_at_gamma_cm-1": [63, 64, 70, 82, 83, 91, 92, 94, 106, 106, 107, 110, 113, 115, 120, 124, 124, 125, 128, 131, 134, 138, 139, 140, 140, 142, 147, 156, 159, 162, 163, 165, 168, 173, 182, 184, 195, 198, 199, 200, 209, 218, 222, 224, 227, 229, 237, 239, 243, 244, 249, 249, 250, 257, 261, 261, 273, 280, 281, 287, 291, 295, 300, 304, 308, 310, 312, 316, 323, 323, 332, 338, 339, 343, 347, 348, 356, 370, 373, 374, 383, 417, 422, 424, 427, 443, 444, 446, 461, 470, 472, 481, 481, 513, 530, 538, 546, 607, 608, 608, 609, 643, 644, 645, 646, 653, 653, 653, 653, 659, 660, 666, 666, 1183, 1183, 1184, 1185, 1199, 1199, 1200, 1200, 1722, 1730, 1734, 1737, 1743, 1756, 1762, 1799], "frequencies_at_zone_boundary_cm-1": {"q = (0, 0, 1/2)": [40, 40, 44, 44, 75, 75, 85, 85, 90, 90, 94, 94, 99, 99, 115, 115, 117, 117, 124, 124, 126, 126, 128, 128, 136, 136, 141, 141, 146, 146, 153, 153, 167, 167, 169, 169, 176, 176, 187, 187, 199, 199, 210, 210, 213, 213, 227, 227, 234, 234, 243, 243, 244, 244, 250, 250, 265, 265, 278, 278, 284, 284, 291, 291, 300, 300, 304, 304, 312, 312, 319, 319, 329, 329, 339, 339, 347, 347, 361, 361, 373, 373, 380, 380, 419, 419, 427, 427, 446, 446, 451, 451, 472, 472, 479, 479, 540, 540, 550, 550, 608, 608, 609, 609, 643, 643, 646, 646, 653, 653, 653, 653, 659, 659, 666, 666, 1183, 1183, 1184, 1184, 1199, 1199, 1200, 1200, 1724, 1724, 1744, 1744, 1754, 1754, 1798, 1798], "q = (0, 1/2, 0)": [41, 41, 48, 48, 73, 73, 82, 82, 92, 92, 102, 102, 106, 106, 113, 113, 113, 113, 116, 116, 125, 125, 130, 130, 136, 136, 144, 144, 145, 145, 153, 153, 157, 157, 165, 165, 178, 178, 197, 197, 205, 205, 207, 207, 216, 216, 230, 230, 233, 233, 242, 242, 244, 244, 249, 249, 258, 258, 268, 268, 286, 286, 292, 292, 302, 302, 304, 304, 317, 317, 320, 320, 334, 334, 338, 338, 342, 342, 362, 362, 370, 370, 384, 384, 422, 422, 432, 432, 449, 449, 465, 465, 468, 468, 496, 496, 521, 521, 544, 544, 608, 608, 609, 609, 644, 644, 646, 646, 653, 653, 653, 653, 660, 660, 666, 666, 1183, 1183, 1184, 1184, 1199, 1199, 1200, 1200, 1726, 1726, 1739, 1739, 1742, 1742, 1786, 1786], "q = (0, 1/2, 1/2)": [53, 53, 64, 64, 68, 68, 73, 73, 100, 100, 100, 100, 105, 105, 109, 109, 121, 121, 122, 122, 124, 124, 128, 128, 131, 131, 132, 132, 147, 147, 152, 152, 157, 157, 161, 161, 178, 178, 196, 196, 210, 210, 212, 212, 214, 214, 230, 230, 232, 232, 237, 237, 243, 243, 249, 249, 267, 267, 273, 273, 284, 284, 292, 292, 301, 301, 304, 304, 319, 319, 321, 321, 332, 332, 333, 333, 348, 348, 359, 359, 376, 376, 379, 379, 422, 422, 427, 427, 448, 448, 451, 451, 470, 470, 479, 479, 541, 541, 547, 547, 608, 608, 609, 609, 644, 644, 646, 646, 653, 653, 653, 653, 659, 659, 666, 666, 1183, 1183, 1184, 1184, 1199, 1199, 1200, 1200, 1728, 1728, 1732, 1732, 1773, 1773, 1775, 1775], "q = (1/2, 0, 0)": [114, 120, 120, 122, 124, 125, 126, 126, 127, 130, 131, 132, 132, 136, 139, 142, 142, 144, 146, 146, 148, 149, 152, 153, 158, 160, 161, 162, 164, 167, 168, 172, 174, 176, 181, 182, 182, 193, 196, 196, 206, 211, 215, 217, 224, 227, 235, 240, 250, 252, 254, 258, 259, 260, 269, 275, 278, 280, 283, 289, 299, 301, 302, 310, 318, 330, 332, 334, 336, 340, 343, 344, 344, 353, 355, 364, 364, 369, 370, 378, 379, 384, 385, 388, 425, 427, 430, 433, 444, 444, 445, 449, 468, 474, 476, 478, 505, 510, 510, 513, 611, 611, 615, 615, 643, 643, 643, 643, 652, 652, 653, 653, 661, 661, 668, 668, 1182, 1183, 1183, 1184, 1197, 1197, 1197, 1197, 1716, 1716, 1721, 1725, 1728, 1730, 1731, 1731], "q = (1/2, 0, 1/2)": [116, 116, 119, 119, 122, 122, 128, 128, 130, 130, 133, 133, 135, 135, 138, 138, 141, 141, 146, 146, 150, 150, 152, 152, 160, 160, 164, 164, 165, 165, 171, 171, 174, 174, 177, 177, 189, 189, 197, 197, 206, 206, 218, 218, 229, 229, 234, 234, 249, 249, 257, 257, 259, 259, 274, 274, 280, 280, 283, 283, 299, 299, 312, 312, 323, 323, 331, 331, 336, 336, 343, 343, 351, 351, 358, 358, 367, 367, 378, 378, 381, 381, 383, 383, 426, 426, 432, 432, 441, 441, 449, 449, 472, 472, 477, 477, 508, 508, 512, 512, 611, 611, 614, 614, 643, 643, 643, 643, 652, 652, 653, 653, 661, 661, 668, 668, 1183, 1183, 1183, 1183, 1197, 1197, 1197, 1197, 1716, 1716, 1724, 1724, 1728, 1728, 1731, 1731], "q = (1/2, 1/2, 0)": [117, 117, 122, 122, 123, 123, 127, 127, 129, 129, 131, 131, 134, 134, 139, 139, 142, 142, 147, 147, 147, 147, 154, 154, 157, 157, 163, 163, 166, 166, 171, 171, 172, 172, 181, 181, 194, 194, 196, 196, 206, 206, 215, 215, 226, 226, 237, 237, 252, 252, 257, 257, 259, 259, 272, 272, 279, 279, 287, 287, 300, 300, 304, 304, 323, 323, 333, 333, 334, 334, 342, 342, 350, 350, 360, 360, 372, 372, 375, 375, 378, 378, 387, 387, 428, 428, 432, 432, 443, 443, 447, 447, 470, 470, 477, 477, 508, 508, 512, 512, 611, 611, 615, 615, 643, 643, 643, 643, 652, 652, 652, 652, 661, 661, 668, 668, 1182, 1182, 1183, 1183, 1197, 1197, 1197, 1197, 1716, 1716, 1723, 1723, 1729, 1729, 1731, 1731], "q = (1/2, 1/2, 1/2)": [118, 118, 119, 119, 124, 124, 125, 125, 130, 130, 133, 133, 134, 134, 140, 140, 140, 140, 146, 146, 151, 151, 151, 151, 160, 160, 162, 162, 165, 165, 168, 168, 178, 178, 178, 178, 192, 192, 197, 197, 210, 210, 210, 210, 232, 232, 233, 233, 250, 250, 258, 258, 258, 258, 274, 274, 282, 282, 283, 283, 300, 300, 309, 309, 322, 322, 328, 328, 339, 339, 342, 342, 351, 351, 356, 356, 371, 371, 376, 376, 381, 381, 385, 385, 429, 429, 432, 432, 440, 440, 448, 448, 472, 472, 476, 476, 508, 508, 513, 513, 611, 611, 614, 614, 643, 643, 643, 643, 652, 652, 652, 652, 661, 661, 668, 668, 1183, 1183, 1183, 1183, 1197, 1197, 1197, 1197, 1716, 1716, 1724, 1724, 1728, 1728, 1731, 1731]}, "dispersion_cm-1": {"(ζ, 0, 0)": {"ζ = 0": [0, 0, 0, 63, 64, 70, 82, 83, 91, 92, 94, 106, 107, 110, 110, 113, 115, 120, "…", 1742, 1747, 1756, 1762, 1799], "ζ = 1/4*": [73, 78, 88, 90, 97, 104, 105, 106, 111, 112, 119, 119, 122, 122, 128, "…", 1733, 1738, 1741, 1746, 1761], "ζ = 1/2": [114, 120, 120, 122, 124, 125, 126, 126, 127, 130, 131, 132, 132, 135, 139, "…", 1725, 1728, 1730, 1731, 1731]}, "(0, ζ, 0)": {"ζ = 0": [0, 0, 0, 63, 64, 70, 82, 83, 91, 92, 94, 106, 106, 107, 112, 113, 115, "…", 1737, 1743, 1756, 1765, 1799], "ζ = 1/4*": [22, 25, 43, 56, 63, 72, 79, 83, 87, 96, 100, 104, 105, 109, 114, "…", 1739, 1742, 1749, 1773, 1795], "ζ = 1/2": [41, 41, 48, 48, 73, 73, 81, 81, 92, 92, 102, 102, 106, 106, 113, 113, 113, 113, 116, 116, 125, 125, 130, 130, 136, 136, 144, 144, 145, 145, "…", 1200, 1200, 1726, 1726, 1739, 1739, 1742, 1742, 1786, 1786]}, "(0, 0, ζ)": {"ζ = 0": [0, 0, 0, 63, 64, 70, 82, 83, 91, 92, 96, 106, 107, 108, 110, 113, 115, "…", 1737, 1756, 1762, 1797, 1799], "ζ = 1/4*": [21, 23, 43, 58, 60, 72, 80, 84, 90, 93, 94, 102, 105, 110, 110, "…", 1740, 1755, 1759, 1797, 1799], "ζ = 1/2": [40, 40, 44, 44, 75, 75, 85, 85, 90, 90, 94, 94, 99, 99, 115, 115, 117, 117, 124, 124, 127, 127, 128, 128, 136, 136, 141, 141, 146, 146, "…", 1200, 1200, 1724, 1724, 1744, 1744, 1754, 1754, 1798, 1798]}}, "density_of_states": {"bin_width_cm-1": 100, "percent_of_modes": [4, 27, 17, 16, 10, 3, 12, 0, 0, 0, 0, 6, 0, 0, 0, 0, 0, 6]}, "mean_frequency_cm-1": 452, "mean_frequency_by_element_cm-1": {"Y": 164, "C": 617}, "debye_temperature_of_the_mean_frequency_K": 867, "widest_gap_cm-1": 514, "branch_groups": [{"branches": 100, "range_cm-1": [0, 557], "kinetic_energy_percent": {"C": 52, "Y": 48}}, {"branches": 4, "range_cm-1": [607, 615], "kinetic_energy_percent": {"C": 100}}, {"branches": 12, "range_cm-1": [643, 668], "kinetic_energy_percent": {"C": 99}}, {"branches": 4, "range_cm-1": [1182, 1186], "kinetic_energy_percent": {"C": 100}}, {"branches": 4, "range_cm-1": [1197, 1201], "kinetic_energy_percent": {"C": 100}}, {"branches": 8, "range_cm-1": [1713, 1799], "kinetic_energy_percent": {"C": 100}}], "zero_point_energy_meV_per_atom": 84.1, "vibrational_free_energy_meV_per_atom": {"50 K": 84, "100 K": 82, "200 K": 73, "298 K": 57, "600 K": -26, "1000 K": -189}, "vibrational_entropy_J_per_K_mol_atoms": {"50 K": 1.1, "100 K": 4.7, "200 K": 12.5, "298 K": 19.1, "600 K": 33.1, "1000 K": 44.8}, "isochoric_heat_capacity_J_per_K_mol_atoms": {"50 K": 2.8, "100 K": 8.0, "200 K": 14.7, "298 K": 17.9, "600 K": 21.9, "1000 K": 23.6}, "isochoric_specific_heat_at_298_K_J_per_g_K": 0.448, "mean_on_site_force_constant_N_per_m": {"Y": 166, "C": 412}, "rms_displacement_along_one_axis_at_298_K_Å": {"Y": 0.07, "C": 0.08}, "rms_displacement_along_one_axis_at_0_K_Å": {"Y": 0.037, "C": 0.059}, "rms_displacement_by_axis_at_298_K_Å": {"Y": {"a": 0.071, "b": 0.069, "c": 0.071}, "C": {"a": 0.082, "b": 0.084, "c": 0.073}}}, "structure": {"cell": {"a": 3.708, "b": 12.607, "c": 13.778, "beta": 98.74}, "sites": [["Y", "4e", 0.1247, 0.0392, 0.3817], ["Y", "4e", 0.1326, 0.1959, 0.7896], ["Y", "4e", 0.2642, 0.7373, 0.4924], ["Y", "4e", 0.3008, 0.015, 0.1077], ["C", "4e", 0.1674, 0.6405, 0.3243], ["C", "4e", 0.2084, 0.1169, 0.95], ["C", "4e", 0.2456, 0.1101, 0.5484], ["C", "4e", 0.3033, 0.6515, 0.243], ["C", "4e", 0.3749, 0.671, 0.1521], ["C", "4e", 0.4099, 0.5837, 0.7714], ["C", "4e", 0.4147, 0.1043, 0.6396]], "relaxed_in": "r²SCAN", "starting_structure": "a calculated one from the Materials Project"}, "ground_state": {"method": "r²SCAN", "program": "dft", "energy_above_hull_meV_per_atom": 0, "magnetic_order": "none"}, "notes_on_the_results": {"notes": ["The optical frequencies at Γ are without the shift of the longitudinal modes, which takes none above the highest.", "The zone's boundary is listed only where a wave doubles the cell. The softest mode there has 83% of its kinetic energy on Y and 17% on C, and moves the atoms mostly along b."]}, "run_times": {"this_property": ["r²SCAN single point, 300 runs: from 42 s (44 atoms, 96 k-points) to 3.2 min (88 atoms, 48 k-points) on 16 vCPUs, summing to 7.8 h.", "r²SCAN DFPT permittivity and Born charges with their ground state (44 atoms, 40 k-points, further k-points of its own for the field's response): 3.6 min on 16 vCPUs (AMD EPYC).", "phonopy, phonon spectrum and thermal properties from given force constants (44 atoms): 14 s on 4 vCPUs (AMD EPYC).", "phonopy, phonon density of states from given force constants (44 atoms): 5 s on 4 vCPUs (AMD EPYC).", "phonopy, phonon dispersion from given force constants (44 atoms): 3 s on 4 vCPUs (AMD EPYC).", "Together these used 126 vCPU-hours."]}}